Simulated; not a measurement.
{"formula": "Zr2Ni9Al", "space_group": "P4/mmm", "property": "plasma frequency and Fermi velocity", "method": {"name": "r²SCAN", "program": "The DFT code and BoltzTraP2 26.3.1", "known_error": "In our tests on 28 metals, its plasma frequencies missed the measured ones by 13% in the median and were mostly too high, most of all in the magnets Fe and FeSn, at 1.7 and 2.6 times the measured."}, "notes": ["BoltzTraP2 interpolated the bands from 16588 irreducible k-points. The sums over the Fermi surface are at 300 K, without spin–orbit coupling. The plasma frequency is Drude's, unscreened. All electrons are taken to have one mean free path λ, which isn't calculated. Correlations that make electrons heavier are left out.", "These are the figures of the magnetic order that is given, and can change much with that order."], "caution": "The crystal's structure or ground state is in some doubt; see the notes after the results.", "structure": {"cell": {"a": 3.676, "c": 10.817}, "sites": [["Zr", "2g", 0, 0, 0.3251], ["Ni", "1c", 0.5, 0.5, 0], ["Ni", "2e", 0, 0.5, 0.5], ["Ni", "2h", 0.5, 0.5, 0.3271], ["Ni", "4i", 0, 0.5, 0.1532], ["Al", "1a", 0, 0, 0]], "relaxed_in": "r²SCAN", "starting_structure": "a calculated one from the Alexandria database"}, "values": {"plasma_frequency_eV": 2.36, "rms_fermi_velocity_1e5_m_per_s": 2.49, "resistivity_times_mean_free_path_1e-16_ohm_m2": 33.7, "lowest_plasma_frequency_eV": 2.13, "highest_plasma_frequency_eV": 2.46, "resistivity_times_mean_free_path_along_best_axis_1e-16_ohm_m2": 30.6, "resistivity_times_mean_free_path_along_worst_axis_1e-16_ohm_m2": 42.3, "spin_polarisation_of_current_percent": 4}, "ground_state": {"method": "r²SCAN", "program": "dft", "energy_above_hull_meV_per_atom": 17, "magnetic_order": "ferromagnetic", "kind_of_order_is_decided_in_this_method": false}, "notes_on_the_results": {"notes": ["The plasma frequency is 2.46 eV in the ab plane and 2.13 along c, with a root mean square of 2.36.", "The resistivity times λ is 30.6 × 10⁻¹⁶ Ω m² in the ab plane and 42.3 along c, with a harmonic mean of 33.7.", "The mean plasma frequency is 1.70 eV for the majority spin and 1.64 eV for the minority spin, which add in squares. In these sums the two spins have 0.04 and 0.38 states per eV and atom, with root-mean-square velocities of 5.81 and 1.82 × 10⁵ m/s. With one relaxation time, the current's spin polarisation is 4%, in favour of the majority spin.", "The remaining notes are on the crystal's structure and ground state.", "The magnetic order is undecided, since the lowest states are too close to rank with confidence. DFT often gives a metal weak moments that the real one lacks, so this one's may not be real."]}, "run_times": {"this_property": ["r²SCAN single point with band energies, 73 runs (12 atoms, 784 k-points, spin-polarised): from 18 s (bands at 60 k-points) to 53 s (bands at 415 k-points) on 16 vCPUs (AMD EPYC), summing to 39 min.", "BoltzTraP2, band interpolation and Boltzmann transport, 5 runs (12 atoms, 20 bands): from 5 s (60 irreducible k-points) to 38 s (2,223 irreducible k-points) on 4 vCPUs (Intel Xeon), summing to 71 s.", "BoltzTraP2, band interpolation and Boltzmann transport, 2 runs (12 atoms, 20 bands): 4.5 min (5,994 irreducible k-points) and 27 min (16,588 irreducible k-points) on 32 vCPUs.", "Together these used 27 vCPU-hours."]}}